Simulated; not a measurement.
{"formula": "BaSr3Si2", "space_group": "Pmc2_1", "property": "Seebeck coefficient against doping and temperature", "of": {"carriers": "holes"}, "method": {"name": "Boltzmann equation at a constant relaxation time, on HSE06's bands with spin–orbit coupling, as our own script fitted them to its levels and r²SCAN's", "program": "The DFT code and BoltzTraP2 26.3.1", "known_error": "In our tests on 16 doped crystals with gaps under 1 eV in r²SCAN, it missed 66 measured coefficients by 20 μV/K in the median, and nine in ten by under 70. Our checks add no k-points between the lines that a note describes, so a value can occasionally be off by several times what they show, above all where many bands cross near an edge, as in a supercell."}, "notes": ["The undoped values hang on the gap, and the coefficient above all on the assumption that electrons and holes have the same relaxation time. At 300 K they hold only for a perfect crystal, since a real one's defects can outnumber so few carriers.", "Each mass is that of one parabolic band with as many holes and the same conductivity or Seebeck coefficient. Those are of the holes alone, and count the undoped crystal's own among them.", "The values without an axis are for grains of all orientations side by side.", "While one sign of carrier conducts, the coefficient depends on how the relaxation time changes with energy, and not on its length. The second set of values has scattering in proportion to the density of states, which in doped crystals missed measurements by more, nearly always falling short, and sometimes had the wrong sign.", "Doping only moves the Fermi level in the static crystal's bands, which is crude at 10²¹ per cm³. Phonon drag and polarons are left out, and whether the crystal can be so doped or so heated isn't calculated."], "caution": "Some of these results are doubtful; see the notes after them.", "values": {"net_doping_per_cm3": [1e+18, 1e+19, 1e+20, 1e+21], "seebeck_coefficient_microvolt_per_K": {"300 K": [420, 228, 79, 48], "600 K": [502, 342, 172, 87], "900 K": [-101, 349, 254, 123]}, "seebeck_coefficient_with_scattering_by_density_of_states_microvolt_per_K": {"300 K": [366, 174, 15, -42], "600 K": [358, 261, 79, -43], "900 K": [-284, 107, 145, -10]}, "seebeck_coefficient_by_axis_microvolt_per_K": {"a": {"300 K": [416, 223, 69, 27], "600 K": [491, 324, 149, 57], "900 K": [-88, 331, 226, 94]}, "b": {"300 K": [433, 240, 87, null], "600 K": [501, 383, 223, null], "900 K": [-211, 354, 331, null]}, "c": {"300 K": [451, 262, 131, 56], "600 K": [562, 414, 241, 105], "900 K": [-69, 408, 309, 144]}}, "conductivity_over_relaxation_time_1e18_per_ohm_m_s": {"300 K": [0.081, 0.78, 5.4, 20], "600 K": [0.051, 0.48, 3.8, 17], "900 K": [0.18, 0.3, 2.4, 13]}, "conductivity_over_relaxation_time_by_axis_1e18_per_ohm_m_s": {"a": {"300 K": [0.21, 2.0, 13, 32], "600 K": [0.12, 1.1, 8.5, 28], "900 K": [0.35, 0.63, 4.8, 22]}, "b": {"300 K": [0.014, 0.14, 1.1, null], "600 K": [0.011, 0.1, 0.88, null], "900 K": [0.072, 0.089, 0.7, null]}, "c": {"300 K": [0.023, 0.23, 2.3, 21], "600 K": [0.022, 0.21, 2.1, 16], "900 K": [0.1, 0.18, 1.6, 12]}}, "undoped_seebeck_coefficient_microvolt_per_K": {"300 K": -164, "600 K": -174, "900 K": -196}, "undoped_seebeck_coefficient_with_scattering_by_density_of_states_microvolt_per_K": {"300 K": -661, "600 K": -402, "900 K": -303}, "undoped_seebeck_coefficient_by_axis_microvolt_per_K": {"a": {"300 K": -32, "600 K": -125, "900 K": -183}, "b": {"300 K": -592, "600 K": -373, "900 K": -284}, "c": {"300 K": -500, "600 K": -227, "900 K": -175}}, "undoped_conductivity_over_relaxation_time_1e18_per_ohm_m_s": {"300 K": 2.9e-05, "600 K": 0.017, "900 K": 0.2}, "undoped_conductivity_over_relaxation_time_by_axis_1e18_per_ohm_m_s": {"a": {"300 K": 6.5e-05, "600 K": 0.036, "900 K": 0.39}, "b": {"300 K": 9.7e-06, "600 K": 0.0066, "900 K": 0.086}, "c": {"300 K": 1.3e-05, "600 K": 0.009, "900 K": 0.11}}, "undoped_carriers_of_each_sign_per_cm3": {"300 K": 150000000000000.0, "600 K": 1.1e+17, "900 K": 1.8e+18}, "fermi_level_below_the_valence_band_top_eV": {"300 K": [-0.07, 0.0, 0.1, 0.27], "600 K": [-0.2, -0.08, 0.05, 0.23], "900 K": [-0.33, -0.21, -0.03, 0.18]}, "conductivity_mass_in_electron_masses": {"300 K": [0.35, 0.36, 0.52, 1.4], "600 K": [0.57, 0.59, 0.74, 1.7], "900 K": [1.1, 1.1, 1.2, 2.1]}, "seebeck_mass_in_electron_masses": {"300 K": [0.57, 0.57, 0.59, 1.6], "600 K": [0.7, 0.71, 0.8, 1.5], "900 K": [1.0, 1.0, 1.1, 1.6]}, "highest_power_factor_over_relaxation_time_1e10_W_per_m_K2_s": {"300 K": null, "600 K": 13, "900 K": 21}, "doping_at_that_power_factor_per_cm3": {"300 K": null, "600 K": 8e+20, "900 K": 7e+20}, "seebeck_coefficient_at_that_power_factor_microvolt_per_K": {"300 K": null, "600 K": 92, "900 K": 142}, "with_a_coefficient_of_at_least_100_microvolt_per_K": {"highest_power_factor_over_relaxation_time_1e10_W_per_m_K2_s": {"600 K": 13}, "doping_at_that_power_factor_per_cm3": {"600 K": 6e+20}, "seebeck_coefficient_at_that_power_factor_microvolt_per_K": {"600 K": 101}}, "gap_of_these_bands_eV": 0.56}, "structure": {"cell": {"a": 5.198, "b": 9.618, "c": 8.353}, "sites": [["Ba", "2a", 0, 0.0756, 0], ["Sr", "2a", 0, 0.3314, 0.3726], ["Sr", "2b", 0.5, 0.174, 0.6678], ["Sr", "2b", 0.5, 0.4254, 0.0439], ["Si", "2a", 0, 0.3547, 0.7589], ["Si", "2b", 0.5, 0.1516, 0.2786]], "relaxed_in": "r²SCAN", "starting_structure": "a calculated one from the Alexandria database"}, "ground_state": {"method": "r²SCAN", "program": "dft", "energy_above_hull_meV_per_atom": 4, "magnetic_order": "none"}, "notes_on_the_results": {"notes": ["The bands are r²SCAN's, corrected by a fit to HSE06's own levels at 52 k-points. Near the edges the fit misses a point that is left out of it by about 5 meV, on average.", "The bands have a gap of 0.56 eV, against a gap of 0.34 eV in r²SCAN with spin–orbit coupling. HSE06 was made self-consistent on a thin k-mesh, which can widen a narrow gap by about 0.05 eV.", "Within 0.3 eV of their top, the valence bands have maxima at Γ (one valley), at Γ (one valley, 0.19 eV lower), at the zone-boundary point k = (0, 0.5, 0) (one valley, 0.28 eV lower) and at the zone-boundary point k = (0.5, 0, 0) (one valley, 0.30 eV lower). Here k is in the reciprocal axes of the conventional cell. Valleys with a barrier of under 15 meV between them count as one. Where two bands cross, the interpolation can make the crossing look like a valley.", "The sums count the calculated bands' states within 1.2 eV of the band edges, with BoltzTraP2's limit on the Fermi function's argument (fd._FD_XMAX) set to 60. For the second set, our script finds the mean squared velocity at each energy in bins of 0.005 meV, on up to eight randomly shifted k-meshes.", "BoltzTraP2 interpolated the bands from 288 k-points that symmetry leaves distinct, and misses further points near the edges by about 4 meV. The crystal's lattice planes lie up to 9.6 Å apart, so each k-point near a band edge was put on a line of 12 across the zone, at right angles to those planes. As a check, the sums were repeated with lines of half as many, and with a Fourier series that is smoother from one line to the next, each time with other random shifts. That changes the given tables of Seebeck coefficients and conductivities by 5% or less, with a coefficient's size taken as at least 86 μV/K and at most 500. Any that it changes by over 5%, or doesn't give, is null, as is an axis's coefficient wherever its conductivity is. So is any mass or power factor that rests on one, or itself changes by over 10%, or whose best doping isn't settled.", "The undoped crystal's own electrons and holes change the coefficient by 10 μV/K or more up to 10¹⁸ per cm³ at 600 K and up to 10¹⁹ at 900 K, and the second set's often at heavier doping and lower temperature too. Those values, of which some even have their sign reversed, hang on the gap, and on giving electrons and holes the same relaxation time.", "The highest power factor is sought among the dopings of 10¹⁷ to 10²¹ per cm³ that give the coefficient the carriers' own sign, and leave the Fermi level within 0.5 eV of the gap. At 600 K its coefficient is under 100 μV/K in size, so the carriers' own conduction of heat would leave a poor thermoelectric.", "The remaining notes are on the crystal's structure and ground state.", "In r²SCAN, a gap as narrow as this crystal's is often half the real one, or less."]}, "run_times": {"this_property": ["r²SCAN+SOC single point with band energies, 6 runs (12 atoms, 54 k-points): from 12 s (bands at 8 k-points) to 58 s (bands at 38 k-points) on 16 vCPUs, summing to 3.5 min.", "Gaussian-process model of a hybrid's correction to the bands, 3 runs: 1 to 2 s each on 4 vCPUs (AMD EPYC), summing to 4 s.", "HSE06+SOC single point with band energies, 2 runs (12 atoms, 8 k-points, light settings): 7.7 min (bands at 20 k-points) and 8.2 min (bands at 26 k-points) on 16 vCPUs (Intel Xeon).", "r²SCAN+SOC single point with band energies, 2 runs (12 atoms, 54 k-points): 1.9 min (bands at 110 k-points) and 3.7 min (bands at 111 k-points) on 16 vCPUs (Intel Xeon).", "BoltzTraP2, band interpolation and Boltzmann transport, 3 runs (12 atoms, 30 bands): from 26 s to 44 s (both of those: 288 irreducible k-points) on 4 vCPUs (AMD EPYC), summing to 1.8 min.", "BoltzTraP2, band interpolation and search for valleys (12 atoms, 30 bands, 73 irreducible k-points): 8 s on 4 vCPUs (AMD EPYC).", "Together these used 6.8 vCPU-hours."]}}